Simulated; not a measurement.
{"formula": "TlSbO2", "space_group": "C2/c", "property": "refractive index and optical absorption", "method": {"name": "r²SCAN+rVV10 by independent particles, moved to HSE06's gap, without excitons, local fields, phonons or spin–orbit coupling", "program": "dft", "known_error": "In our tests on 54 crystals with direct gaps over 1.2 eV, it missed the refractive index measured below the gap by 3% on average, while Abbe numbers were about a quarter too high, and absorption near the edge was often only half the measured."}, "notes": ["Local fields would lower the index and the absorption most for light polarised perpendicular to its layers. In our tests on four layered semiconductors, that index less the one within the layers was 0.2 to 0.6 too high, so a large birefringence may be half the real one, and a small one many times too small or of the wrong sign. If p, d or f levels of Tl and Sb form a band edge, spin–orbit coupling mixes them, which can brighten a weak or forbidden transition, though not one that parity forbids, and can shrink the spread between polarisations.", "The onsets share the error of HSE06's gap. In our tests on 31 oxides and halides of Zn, Cd, Ga, In, Ge, Sn or Sb, HSE06's gap was nearly always narrower than the measured one, by 0.55 eV on average.", "Coordinates of k are in the reciprocal axes of the conventional cell.", "The remaining notes are on the crystal's structure and ground state.", "The gap in r²SCAN+rVV10 is typically 20 to 30% too narrow, by our tests."], "caution": "Some of these results are doubtful; see the notes after them.", "values": {"refractive_index_at_long_wavelengths": 2.3, "electronic_permittivity": 5.31, "refractive_index_at_589_nm": 2.44, "refractive_index_at_589_nm_by_polarisation": {"along b": 2.32, "at 12° from a": 2.47, "at 26° from c": 2.52}, "birefringence_at_long_wavelengths": 0.158, "birefringence_at_589_nm": 0.2, "abbe_number": null, "onset_of_direct_absorption_at_1_per_μm_eV": 3.29, "onset_above_band_gap_eV": 1.5, "onset_of_direct_absorption_at_10_per_μm_eV": 3.69, "direct_absorption_at_589_nm_per_μm": 0, "efficiency_of_an_ideal_solar_cell_0.5_μm_thick_by_direct_absorption_percent": 1.3}, "structure": {"cell": {"a": 7.326, "b": 10.269, "c": 5.414, "beta": 128.6}, "sites": [["Tl", "4e", 0, 0.1462, 0.25], ["Sb", "4e", 0, 0.5888, 0.25], ["O", "8f", 0.2154, 0.4796, 0.2247]], "relaxed_in": "r²SCAN+rVV10", "starting_structure": "a calculated one from the Open Quantum Materials Database"}, "ground_state": {"method": "r²SCAN+rVV10", "program": "dft", "energy_above_hull_meV_per_atom": 10, "magnetic_order": "none"}, "notes_on_the_results": {"notes": ["Every transition is moved up by 0.55 eV, which makes the least direct gap 2.91 eV, as in HSE06. The band gap in HSE06 is 1.78 eV, and without phonons nothing is absorbed between the two.", "The transition across r²SCAN+rVV10's least direct gap, at a point near k = (0, 0.68, 0), is weak: its Kane energy 2|p|²/m is 0.03 eV, as a mean over polarisations. The first transition at that point whose mean Kane energy is 1 eV or more lies 0.39 eV higher.", "Direct absorption that is under 1 per μm, but can still matter in a thick piece, begins at the least direct gap of 2.91 eV.", "Some polarisation reaches 1 per μm at 3.27 eV, and at 3.63 eV all of them do, a spread of 0.36 eV. The first polarisation lies at 8° from c and the last along b, 90° apart.", "Up to 10 eV, the mean ε₂, smoothed by 0.1 eV, has a peak of 8.3 at 5.4 eV.", "The mean index rises by 0.1158 from 656 to 486 nm, for an Abbe number of 12.4, which doesn't count, since with phonons the crystal would absorb some of that light across its indirect gap.", "Sunlight (AM1.5G) offers 20.0 mA/cm² above the band gap of 1.78 eV, of which a film 500 nm thick on a mirror, with no reflection at its front, absorbs 1.0 by direct transitions. With only the radiative loss of a perfect absorber with that gap, a film's efficiency would be 1.3%. With so indirect a gap a real film also absorbs with a phonon's help, as silicon does, and could be far more efficient.", "Spin–orbit coupling, which is left out, narrows the least direct gap by 0.05 eV, and may move the onsets by as much.", "The remaining notes are on the crystal's structure and ground state.", "The crystal lies 10 meV per atom above another structure of this formula, one from our own calculations in space group Pbcm."]}, "run_times": {"this_property": ["HSE06 single point with band energies (8 atoms, 90 k-points, bands at 1 k-point): 10 s on 16 vCPUs (AMD EPYC).", "r²SCAN+rVV10 single point with independent-particle optics (8 atoms, 5×5×5 k-mesh, 72 bands, k·p interpolation between the k-points): 60 s on 4 vCPUs (Intel Xeon).", "r²SCAN+rVV10 single point with independent-particle optics (8 atoms, 5×5×5 k-mesh, 1 k-point for the optics, 14 empty bands): 26 s on 4 vCPUs (Intel Xeon).", "Together these used 8.4 vCPU-minutes."]}}